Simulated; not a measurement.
{"material": "amorphous Ta₅₈Ti₄₂ oxide", "family": "optical oxide films and glasses", "design": {"base": "Ta", "second": "Ti", "second_percent": 42, "third": null, "third_percent": 0, "fourth": null, "fourth_percent": 0}, "nominal_atomic_percent": {"O": 69.6, "Ta": 17.63, "Ti": 12.77}, "method": "One cell of this glass, which learned potentials quenched from the melt and DFT then relaxed. One cell's values scatter about the glass's. Springs kept the hot anions from pairing. So fast a quench leaves more disorder than a real glass has, and the composition may really crystallise or unmix. VASP then calculated the cells in r²SCAN+rVV10 at one k-point, without spin. A cell counts as relaxed if no force is over 0.15 eV/Å. A learned potential proposes how the ions follow a strain or a field, and directions in which it slides are pinned. That can leave one cell's modulus a fifth too high. The moduli are Voigt's averages, an upper bound. Neighbours are counted within 1.32 times the cation's usual distance to its three nearest anions, and their means are over the cations. The mean bond length averages each kind of bond's median. The formation energy is from the elements' crystals and molecules, whose runs had their own cutoff and k-meshes, with no correction. The electrons' responses are plain r²SCAN's. The spectrum is of independent electrons on a finer mesh, with the empty bands raised by HSE06's shift. Tauc's line is fitted where α is 30,000 to 200,000 per cm, and no gap is given where it ends well below the cells' lowest transitions. The index is at 633 nm, from ε∞ in a finite field, with that spectrum's dispersion.", "check_against_measurements": {"summary": "Against measurements on dense films and bulk glasses of oxides and oxynitrides, this method's mean error, and its root-mean-square error in a change, were: density 1% low and 5% (45 cases); Young's modulus 18% low and 21% (29 cases); index 1% high and 3% (34 cases); dielectric constant κ 3% low and 37% (76 cases); Tauc gap 13% low and 23% (31 cases, and 1 with no value). Over amorphous materials of all sorts, they were 1% high and 2% for 50 bond lengths, and 1% high and 13% for 53 coordination numbers. No formation energy or thermal conductivity was compared.", "properties": {"density": {"bar": "met", "least_change_taken_as_resolved": "12%"}, "Young's modulus": {"bar": "missed, with an error in a change of 21% (23% among films), against a bar of 11% and 64% for predicting no change", "least_change_taken_as_resolved": "26%"}, "refractive index": {"bar": "missed, with an error in a change of 4.1% among films, against a bar of 3.5% and 19% for predicting no change", "least_change_taken_as_resolved": "7%"}, "dielectric constant κ": {"bar": "missed, with an error in a change of 37% (45% among films), against a bar of 15% and 90% for predicting no change", "least_change_taken_as_resolved": "57%"}, "Tauc gap": {"bar": "missed, with an error in a change of 23%, against a bar of 9% and 39% for predicting no change", "least_change_taken_as_resolved": "26%"}, "mean bond length": {"bar": "missed, with an error in a change of 2.7% among films, against a bar of 2% and 22% for predicting no change", "least_change_taken_as_resolved": "4%"}, "mean coordination number": {"bar": "missed, with an error in a change of 13% (15% among films), against a bar of 10% and 69% for predicting no change", "least_change_taken_as_resolved": "17%"}}}, "atoms_in_the_cell": {"O": 71, "Ta": 18, "Ti": 13}, "density_g_per_cm3": 6.399, "youngs_modulus_gpa": 112.373, "mean_coordination": 5.71, "mean_bond_length_angstrom": 1.952, "formation_energy_ev_per_atom": -3.108, "bulk_modulus_gpa": 92.243, "shear_modulus_gpa": 43.322, "failures": [], "structure_from_the_learned_potential": {"cubic_cell_side_angstrom": 10.998, "positions_angstrom": {"O": [[7.558, 3.687, 10.322], [10.718, 5.533, 8.893], [8.028, 7.938, 1.365], [6.672, 10.48, 8.099], [3.949, 5.842, 1.54], [0.823, 3.627, 5.694], [9.467, 5.842, 2.842], [5.438, 9.596, 4.976], [9.223, 5.92, 5.721], [0.052, 2.821, 3.066], [2.415, 9.283, 5.71], [7.946, 5.974, 9.083], [4.402, 8.272, 7.591], [6.828, 8.008, 6.712], [1.349, 0.32, 9.646], [7.13, 5.437, 4.252], [10.244, 7.357, 10.776], [1.815, 1.561, 7.465], [8.33, 10.392, 2.663], [0.694, 9.401, 0.485], [9.817, 1.742, 1.006], [10.38, 2.526, 9.077], [1.592, 1.175, 4.731], [1.767, 2.921, 10.539], [9.609, 10.749, 8.532], [10.811, 8.327, 5.104], [4.131, 10.949, 6.892], [4.246, 1.287, 3.6], [3.765, 1.798, 9.038], [7.915, 3.679, 7.54], [1.924, 4.029, 8.106], [5.157, 4.479, 10.705], [3.062, 7.619, 3.18], [1.051, 5.818, 4.264], [1.146, 6.609, 1.875], [1.94, 4.046, 1.862], [0.693, 10.457, 6.894], [10.295, 0.414, 4.187], [8.228, 8.527, 9.481], [4.995, 9.838, 2.208], [7.087, 4.972, 1.621], [4.719, 7.027, 5.115], [2.821, 8.125, 0.349], [6.504, 5.458, 6.848], [5.26, 3.429, 8.122], [5.038, 3.63, 2.722], [3.218, 4.532, 4.343], [10.652, 4.035, 0.174], [3.688, 5.075, 6.785], [10.691, 8.75, 2.606], [9.311, 10.209, 0.195], [2.428, 10.061, 2.682], [2.463, 5.791, 10.145], [1.598, 8.636, 8.587], [7.139, 1.993, 1.561], [1.497, 6.635, 6.639], [9.113, 3.233, 4.857], [1.971, 1.284, 1.491], [3.661, 2.36, 5.982], [10.21, 1.634, 6.519], [6.864, 10.319, 0.258], [8.644, 9.755, 5.707], [4.421, 1.792, 0.82], [6.211, 3.152, 5.165], [3.436, 10.616, 10.94], [5.429, 7.728, 0.042], [8.153, 1.208, 10.186], [6.049, 7.598, 2.802], [8.565, 7.793, 4.144], [5.17, 6.084, 8.905], [9.926, 7.915, 7.48]], "Ta": [[1.724, 8.422, 1.936], [1.035, 8.424, 6.661], [1.125, 4.548, 9.697], [2.475, 5.519, 2.777], [5.456, 9.641, 6.867], [3.735, 0.356, 2.077], [4.249, 6.234, 10.734], [8.01, 10.367, 9.45], [9.456, 6.994, 9.104], [9.568, 9.785, 4.041], [10.979, 0.984, 8.004], [7.792, 4.213, 5.641], [6.635, 4.51, 8.735], [2.349, 0.306, 6.119], [1.976, 9.6, 10.156], [9.257, 2.818, 10.532], [6.017, 3.498, 1.2], [4.939, 6.48, 6.91]], "Ti": [[7.646, 6.312, 2.81], [4.58, 2.975, 4.437], [2.967, 1.483, 10.545], [6.291, 8.779, 1.202], [0.74, 2.655, 1.46], [10.839, 2.259, 4.791], [10.225, 6.506, 4.289], [1.927, 4.972, 5.794], [8.196, 0.513, 1.2], [3.514, 3.008, 7.67], [9.702, 8.636, 0.951], [8.494, 7.955, 6.066], [4.741, 8.317, 3.82]]}}, "structure_relaxed_by_dft": {"cubic_cell_side_angstrom": 10.918, "positions_angstrom": {"O": [[7.483, 3.733, 10.302], [10.581, 5.375, 8.663], [7.968, 7.873, 1.402], [6.717, 10.305, 8.11], [3.97, 5.8, 1.54], [0.757, 3.567, 5.676], [9.368, 5.723, 2.834], [5.44, 9.548, 4.935], [9.164, 5.85, 5.723], [0.048, 2.908, 3.056], [2.496, 9.271, 5.554], [7.833, 6.034, 8.989], [4.371, 8.254, 7.546], [6.766, 7.912, 6.656], [1.381, 0.299, 9.562], [7.029, 5.401, 4.285], [10.258, 7.057, 10.705], [1.825, 1.573, 7.415], [8.064, 10.331, 2.74], [0.652, 9.209, 0.32], [9.724, 1.813, 1.019], [10.367, 2.528, 9.017], [1.549, 1.188, 4.638], [1.756, 2.893, 10.418], [9.626, 10.626, 8.52], [10.797, 8.238, 4.969], [4.159, 10.907, 6.894], [4.19, 1.236, 3.622], [3.796, 1.752, 8.985], [7.874, 3.677, 7.558], [1.934, 4.027, 7.983], [5.105, 4.484, 10.575], [2.982, 7.561, 3.128], [1.049, 5.718, 4.261], [1.092, 6.524, 1.911], [1.989, 4.033, 1.806], [0.767, 10.392, 6.812], [10.201, 0.401, 4.038], [8.459, 8.488, 9.736], [4.902, 9.755, 2.218], [6.953, 4.996, 1.625], [4.592, 6.986, 5.068], [2.821, 8.008, 0.321], [6.432, 5.412, 6.821], [5.248, 3.375, 8.06], [4.984, 3.608, 2.741], [3.162, 4.438, 4.338], [10.585, 4.069, 0.166], [3.718, 4.961, 6.708], [10.52, 8.702, 2.448], [9.3, 10.274, 0.317], [2.321, 9.968, 2.644], [2.389, 5.748, 10.059], [1.643, 8.557, 8.45], [7.086, 2.035, 1.537], [1.586, 6.615, 6.569], [9.006, 3.173, 4.809], [1.928, 1.294, 1.486], [3.588, 2.279, 5.93], [10.089, 1.549, 6.452], [6.831, 10.283, 0.293], [8.628, 9.663, 5.657], [4.381, 1.808, 0.856], [6.161, 3.078, 5.203], [3.431, 10.533, 10.906], [5.419, 7.727, 0.035], [8.098, 1.257, 10.06], [5.981, 7.571, 2.826], [8.507, 7.706, 4.11], [5.065, 6.08, 8.845], [9.888, 7.883, 7.411]], "Ta": [[1.606, 8.342, 1.894], [1.102, 8.414, 6.505], [1.079, 4.495, 9.588], [2.489, 5.483, 2.802], [5.464, 9.593, 6.828], [3.64, 0.357, 2.07], [4.152, 6.29, 10.671], [8.038, 10.334, 9.468], [9.446, 6.882, 8.996], [9.457, 9.687, 3.928], [0.013, 0.985, 7.939], [7.725, 4.162, 5.669], [6.521, 4.534, 8.739], [2.411, 0.381, 6.008], [2.019, 9.489, 10.022], [9.179, 2.849, 10.448], [5.923, 3.499, 1.169], [4.883, 6.45, 6.85]], "Ti": [[7.552, 6.263, 2.843], [4.56, 2.941, 4.411], [2.949, 1.463, 10.458], [6.236, 8.753, 1.245], [0.723, 2.705, 1.458], [10.714, 2.234, 4.743], [10.161, 6.382, 4.256], [1.908, 4.885, 5.824], [8.136, 0.53, 1.29], [3.505, 2.961, 7.619], [9.552, 8.482, 0.713], [8.438, 7.876, 6.024], [4.647, 8.309, 3.801]]}}, "run_times": ["melt and quench on the learned potential PET-MAD-S 1.6 (with VASP's single points, to correct its pressure), 6 runs (102 atoms): 4,856 to 12,454 s each on 4 vCPUs (AMD EPYC, Intel Xeon).", "r²SCAN+rVV10 relaxation in VASP, 6 runs (102 atoms): 874 to 2,028 s each on 16 vCPUs (AMD EPYC, Intel Xeon).", "r²SCAN response to a field in VASP, 4 runs (102 atoms): 1,545 to 2,918 s each on 16 vCPUs (AMD EPYC, Intel Xeon).", "r²SCAN+rVV10 force constants in VASP, 4 runs (102 atoms): 640 to 1,084 s each on 16 vCPUs (AMD EPYC).", "r²SCAN+rVV10 elastic constants in VASP, 6 runs (102 atoms): 1,020 to 2,391 s each on 16 vCPUs (AMD EPYC, Intel Xeon).", "HSE06 levels in VASP, 4 runs (102 atoms): 311 to 452 s each on 16 vCPUs (AMD EPYC).", "r²SCAN optical spectrum in VASP, 4 runs (102 atoms): 550 to 1,140 s each on 16 vCPUs (AMD EPYC, Intel Xeon)."]}